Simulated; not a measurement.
{"formula": "Ca2Ta2VO8", "space_group": "C2/c", "property": "magnetic ordering temperature, exchange couplings and magnons", "method": {"name": "r²SCAN linear response, with a classical Monte Carlo", "program": "The DFT code and UppASD 6.0.2", "known_error": "On insulators it came within a fifth of the measured ordering temperature for 10 of 16 in our first test, but within a quarter for only 3 of 11 in a second, where it gave 0.5 to 5 times the measured one."}, "notes": ["The spins are turned slightly, with all the electrons free to relax, and the energy is mapped on E = −Σ J e·e over pairs of unit vectors, so a positive J favours parallel spins.", "The magnons are from linear spin-wave theory without anisotropy.", "The response is on a k-mesh of 60 points, with 272 empty bands and a smearing of 0.05 eV.", "The response leaves out the U with which the crystal was relaxed.", "The Curie–Weiss temperature is much rougher than an ordering temperature, and can have the wrong sign where couplings compete.", "A coupling's neighbours are the number of such pairs that an atom of its first site has, on average.", "With the same couplings, quantum spins S would have mean-field and Curie–Weiss temperatures (S + 1)/S times as large as these classical ones.", "The values leave out spin–orbit coupling.", "The remaining notes are on the crystal's structure and ground state.", "In our tests on oxides, the gap in r²SCAN with a U missed measured ones by 0.5 eV on average, and was about as often too wide as too narrow.", "r²SCAN+U can choose the wrong magnetic order, or give one to a crystal that really has none."], "caution": "Some of these results are doubtful; see the notes after them.", "structure": {"cell": {"a": 18.749, "b": 6.277, "c": 5.441, "beta": 90.88}, "sites": [["Ca", "8f", 0.2079, 0.1807, 0.2454], ["Ta", "8f", 0.1114, 0.3504, 0.7615], ["V", "4e", 0, 0.1267, 0.25], ["O", "8f", 0.0575, 0.1473, 0.5918], ["O", "8f", 0.0694, 0.3732, 0.0968], ["O", "8f", 0.1816, 0.4419, 0.5047], ["O", "8f", 0.1845, 0.1514, 0.8457]], "relaxed_in": "r²SCAN+U (U = 1 eV on V)", "starting_structure": "a calculated one from the Materials Project"}, "values": {"neel_temperature_K": null, "mean_field_temperature_K": 263, "curie_weiss_temperature_K": -259, "model_keeps_the_order": true, "magnon_bandwidth_meV": 47, "fastest_magnon_speed_km_per_s": 19, "slowest_magnon_speed_km_per_s": 0.63, "mean_spins_with_what_they_induce_μB": {"V": 2.93}, "chief_couplings": [{"pair": "V–V", "distance_Å": 3.15, "neighbours": 2, "spins": "opposed", "J_meV": -33.6}, {"pair": "V–V", "distance_Å": 5.42, "neighbours": 2, "spins": "opposed", "J_meV": -0.16}, {"pair": "V–V", "distance_Å": 5.44, "neighbours": 2, "spins": "parallel", "J_meV": 0.25}]}, "ground_state": {"method": "r²SCAN+U", "program": "dft", "energy_above_hull_meV_per_atom": 95, "magnetic_order": "antiferromagnetic"}, "notes_on_the_results": {"notes": ["In this calculation it is an insulator.", "All of one atom's couplings add up to: V +68.0 meV. In such a sum each counts as positive where it favours this order. The model fades them out between 7 and 14 Å, and each sum is of the faded ones, though the chief couplings are given whole. In the model, parallel spins lie 67 meV per spin above this order, with the structure held.", "In the model this order is stable against every small turn, so no spiral, canting or other order lies lower.", "In a classical Monte Carlo (UppASD) it orders at 23 K, against 263 K in mean field. Its couplings of over a twentieth of the strongest join the spins only into chains. The Monte Carlo's figure then rests on what little holds the order together, and on the shape of the sample that was simulated, so it isn't given as a value. Whether and where the real crystal orders would also depend on quantum fluctuations and on the anisotropy, which is left out.", "The remaining notes are on the crystal's structure and ground state.", "The lowest calculated mixture of competing phases rests on the fitted energy of V, with which that metal's compounds are usually off by 0.1 eV for each of its atoms, and seldom by over 0.3. Alloys and other metal-rich compounds of V are left out in r²SCAN+U, and one of them might lower the mixture."]}, "run_times": {"this_property": ["r²SCAN single point (26 atoms, 48 k-points, spin-polarised, light settings): 13 s on 16 vCPUs (AMD EPYC).", "r²SCAN single point with exchange couplings (26 atoms, 60 k-points, spin-polarised): 3.9 min on 16 vCPUs (AMD EPYC).", "UppASD, classical Heisenberg Monte Carlo temperature scan with the model's ground state and spin waves (2 spins and 74 couplings per cell, supercells of some thousands of spins): 37 s on 16 vCPUs (AMD EPYC).", "Together these used 75 vCPU-minutes."]}}